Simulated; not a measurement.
{"formula": "Al7BN8", "space_group": "Cm", "property": "a dopant's or impurity's charge states, levels and formation energy", "of": {"defect": "P on B's site"}, "series": ["Guests on B's site in Al7BN8 (Cm)", "P on B's site in different crystals"], "results": {"r²SCAN": {"method": {"name": "r²SCAN supercell at one k-point, searched from several starting structures in PBEsol, corrected for its size, and set against HSE06's band edges, with the energies of the states that are stable or nearly so from a larger supercell of 240 atoms", "program": "VASP 6.6.1 for the supercells and the alignment of the band edges, and our DFT code for the host's permittivities, gap in HSE06 and competing phases, with our own scripts for the search, the relaxations and the size correction", "known_error": "As it's run here, against 16 measured levels of s and p elements on a site (12 in Si or Ge), this method was 0.09 eV off on average, or 7% of the gap (34% at worst), where guessing mid-gap is 31% off. That passed our mark. It gave no value for 2 more. The tests of the method as it's run here weren't blind: the calculation, and our rules for which values count, were refined after results on those cases had been seen, though nothing was fitted to them. Formation energies were checked only for 8 interstitial 3d metals in Si, and were 0.43 eV (16%) from measured ones on average, and mostly too low.", "formation_energies": "They are VASP's, all raised by 0.01 eV, which is our DFT code's difference from it on single points at a charge of +2, each with its own elements. That is because VASP's PAW files here are lighter. At a charge of −4 the shifted energy still lies about 0.17 eV above our DFT code's."}, "values": {"host_band_gap_in_HSE06_eV": 5.08, "stable_charges": [2, 0, -2], "further_charges_may_be_stable": true, "transition_levels": [{"charges": "+2/0", "above_valence_band_eV": 3.44, "below_conduction_band_eV": 1.64}, {"charges": "0/-2", "above_valence_band_eV": 4.13, "below_conduction_band_eV": 0.96}], "formation_energy_with_fermi_level_at_valence_band_top_eV": {"+2": -6.06, "0": 0.82, "-1": 5.12, "-2": 9.08}, "formation_energy_with_fermi_level_in_mid_gap_eV": -0.97, "growth_for_these_energies": {"favours_the_defect": "most", "chemical_potentials_from_elements_at_0_K_eV": {"P": 0.0, "B": -1.72}, "in_equilibrium_with": ["the phases into which the crystal would decompose, in its place", "N₂ gas at 1000 K and 1 bar", "elemental P", "solid BN from the Materials Project"]}}, "bader_charges": {"method": "Bader's partition of r²SCAN's density in our DFT code, on VASP's structures and spins, in units of e. They are usually much smaller than formal charges.", "by_the_cell's_charge": {"+2": {"guest": 3.49, "atom_that_it_replaces": 2.16, "nearest_neighbours": [{"element": "N", "count": 4, "mean_charge": -2.37, "in_the_perfect_crystal": -2.41}]}, "0": {"guest": 1.97, "atom_that_it_replaces": 2.16, "nearest_neighbours": [{"element": "N", "count": 3, "mean_charge": -2.36, "in_the_perfect_crystal": -2.41}]}, "−2": {"guest": 0.49, "atom_that_it_replaces": 2.16, "nearest_neighbours": [{"element": "N", "count": 2, "mean_charge": -2.34, "in_the_perfect_crystal": -2.41}]}, "−4": {"guest": -0.9, "atom_that_it_replaces": 2.16, "nearest_neighbours": [{"element": "N", "count": 1, "mean_charge": -2.36, "in_the_perfect_crystal": -2.43}]}}}, "second_code": {"method": "Our DFT code repeated the stable states in r²SCAN as single points on VASP's structures and spins, with its own PAW files and its own energies of the elements. It then searched each for a lower electronic state, with the spin free and the atoms held. The structures, the band edges, any change in a larger supercell and any hydrogen-like estimate are taken from the first calculation, so those aren't checked.", "levels_above_valence_band": {"(+2/0)": {"VASP_eV": 3.44, "dft_eV": 3.43, "difference_as_percent_of_the_gap": -0.2}, "(0/−2)": {"VASP_eV": 4.13, "dft_eV": 4.1, "difference_as_percent_of_the_gap": -0.6}}, "formation_energy_from_the_elements_in_mid_gap": {"VASP_eV": 0.73, "dft_eV": 0.74, "difference_as_percent": 1.6}, "search_by_charge": {"+2": "It found no state more than 0.05 eV lower.", "0": "It found no state more than 0.05 eV lower.", "−2": "It found no state more than 0.05 eV lower.", "−4": "It found no state more than 0.05 eV lower."}}, "g0w0": {"method": "Our DFT code ran G₀W₀ from r²SCAN, without spin–orbit coupling, on the host's own cell, with a k-mesh of 3×3×3, and on the defect's closed shells, with the supercell's 96 sites and one k-point. A closed shell's quasiparticle gives the level with the atoms held, and our own code corrects that for the cell's size, taking its charge as a point. VASP's energy of the relaxation that follows is added where an electron leaves, and subtracted where one arrives. A level that takes several electrons at once is the mean of its steps. These levels weren't converged in the cell's size or checked against measurements, and a d or f level can depend strongly on the functional from which G₀W₀ starts.", "host's_gap_eV": 5.84, "levels": {"(+2/0)": {"r²SCAN's_level_as_percent_of_HSE06's_gap": 68, "G₀W₀'s_level_above_its_valence_band_eV": 3.68, "as_percent_of_its_gap": 63, "steps": [{"from_charge": 2, "to_charge": 1, "G₀W₀'s_level_with_the_atoms_held_eV": 5.28, "r²SCAN's_relaxation_energy_eV": 0.8, "change_in_a_larger_supercell_eV": 0.06}, {"from_charge": 0, "to_charge": 1, "G₀W₀'s_level_with_the_atoms_held_eV": 1.25, "r²SCAN's_relaxation_energy_eV": 1.51, "change_in_a_larger_supercell_eV": 0.06}]}, "(0/−2)": {"r²SCAN's_level_as_percent_of_HSE06's_gap": 81, "G₀W₀'s_level_above_its_valence_band_eV": 4.48, "as_percent_of_its_gap": 77, "steps": [{"from_charge": 0, "to_charge": -1, "G₀W₀'s_level_with_the_atoms_held_eV": 6.3, "r²SCAN's_relaxation_energy_eV": 1.39, "change_in_a_larger_supercell_eV": -0.1}, {"from_charge": -2, "to_charge": -1, "G₀W₀'s_level_with_the_atoms_held_eV": 3.24, "r²SCAN's_relaxation_energy_eV": 0.99, "change_in_a_larger_supercell_eV": -0.08}]}}}}, "HSE06": {"method": {"name": "HSE06 supercell at one k-point, with the atoms relaxed from where r²SCAN left them after a search in PBEsol, and corrected for its size, with r²SCAN's changes of energy in a larger supercell of 240 atoms", "program": "Our DFT code, after the semilocal runs in VASP 6.6.1, with our own scripts for the search, the relaxations and the size correction", "known_error": "As it's run here, against 18 measured levels of s and p elements on a site (13 in Si or Ge), this method was 0.08 eV off on average, or 9% of the gap (36% at worst), and mostly too high, where guessing mid-gap is 32% off. That passed our mark. The tests of the method as it's run here weren't blind: the calculation, and our rules for which values count, were refined after results on those cases had been seen, though nothing was fitted to them."}, "values": {"host_band_gap_eV": 5.04, "stable_charges": null, "transition_levels": [{"charges": "+2/0", "above_valence_band_eV": 3.33, "below_conduction_band_eV": 1.72}, {"charges": "0/-2", "above_valence_band_eV": 4.01, "below_conduction_band_eV": 1.04}, {"charges": "-2/-4", "above_valence_band_eV": null, "below_conduction_band_eV": null}]}}, "DD-RSH-CAM": {"method": {"name": "DD-RSH-CAM supercell at one k-point, with the atoms relaxed from where r²SCAN left them after a search in PBEsol, and corrected for its size, with r²SCAN's changes of energy in a larger supercell of 240 atoms", "program": "Our DFT code, after the semilocal runs in VASP 6.6.1, with our own scripts for the search, the relaxations and the size correction", "known_error": "As it's run here, against 16 measured levels of s and p elements on a site (13 in Si or Ge), this method was 0.10 eV off on average, or 10% of the gap (42% at worst), and mostly too high, where guessing mid-gap is 31% off. That passed our mark. It gave no value for 2 more. The tests of the method as it's run here weren't blind: the calculation, and our rules for which values count, were refined after results on those cases had been seen, though nothing was fitted to them."}, "values": {"host_band_gap_eV": 5.89, "stable_charges": null, "transition_levels": [{"charges": "+2/0", "above_valence_band_eV": 3.94, "below_conduction_band_eV": 1.96}, {"charges": "0/-2", "above_valence_band_eV": 4.59, "below_conduction_band_eV": 1.31}, {"charges": "-2/-4", "above_valence_band_eV": null, "below_conduction_band_eV": null}]}}}, "formation_energy_from_the_elements_in_mid_gap": {"about": "The guest comes from its element at 0 K, and any atom that it replaces returns to its own, so no compound limits their chemical potentials. The Fermi level is in the middle of HSE06's gap, and each method has its own lowest charge there. The elements have r²SCAN's structures and magnetic orders in each method, but for weak moments and moves worth under 0.05 eV, and any change that r²SCAN found in a larger supercell is added in each. Unless it's noted otherwise, the r²SCAN and rev-vdW-DF2 values are VASP's, shifted by our DFT code's difference from it on single points in r²SCAN. The HSE06 value comes from the same code and supercells as its levels, with no dispersion forces. The rev-vdW-DF2 value comes from single points in VASP on r²SCAN's structures and spins, at each charge within 0.5 eV of the lowest in r²SCAN. HSE06's and rev-vdW-DF2's formation energies haven't been checked against measurements.", "r²SCAN": {"program": "VASP, shifted towards our DFT code", "charge": 2, "energy_eV": 0.74}, "HSE06": {"program": "our DFT code", "charge": 2, "energy_eV": 0.73, "by_charge_with_fermi_level_at_valence_band_top_eV": {"+2": -4.32, "0": 2.34, "−2": 10.35}}, "rev-vdW-DF2": {"program": "VASP, shifted towards our DFT code", "charge": 2, "energy_eV": 1.16}, "agreement": {"on_the_sign": "they agree", "spread_eV": 0.43, "spread_as_percent_of_the_mean_size": 49}}, "explaining_quantities": {"about": "These are for the first supercell, and the charges that came out stable, except those whose energy is only an estimate. Each functional relaxes from the last one's structure, and stops once it's predicted to gain under 8 meV more (16 in r²SCAN, after its first step), so distances may be a few hundredths of an Å off its own minimum, or still the last one's. One k-point can split bonds that should be equal, by as much as 6% for a soft centre in a narrow gap, and so a splitting of that size doesn't show a real distortion. A guest's move off its site may be false too. Orbitals are Kohn–Sham ones at the supercell's one k-point, which misses the band edges, and count from that functional's own valence-band top with no correction for the cell's charge, so they aren't transition levels. The nearest atoms needn't all be bonded.", "host_band_edges_on_r²SCAN's_structure_with_the_mean_potentials_aligned": {"r²SCAN": {"valence_band_top_eV": 0.0, "conduction_band_bottom_eV": 4.35}, "HSE06": {"valence_band_top_eV": -0.65, "conduction_band_bottom_eV": 4.43}}, "host_static_permittivity_in_r²SCAN_principal_values": [8.9, 9.5, 9.6], "r²SCAN": {"moments_and_shares": "within VASP's atomic spheres", "nearest_atoms_of_the_replaced_atom_Å": {"N": [1.63, 1.68, 1.71, 1.71]}, "by_charge": {"+2": {"nearest_atoms_Å": {"N": [1.68, 1.69, 1.69, 1.69]}, "guest_off_its_site_Å": 0.04, "largest_move_of_a_host_atom_Å": 0.08, "the_cell's_moment_μB": 0, "highest_filled_orbital": {"eV": -0.25, "percent_on_the_guest": 0}, "lowest_empty_orbital": {"eV": 4.48, "percent_on_the_guest": 16}}, "0": {"nearest_atoms_Å": {"N": [1.75, 1.77, 1.77], "Al": [2.98]}, "guest_off_its_site_Å": 0.04, "largest_move_of_a_host_atom_Å": 1.31, "the_cell's_moment_μB": 0, "highest_filled_orbital": {"eV": 1.17, "percent_on_the_guest": 29}, "lowest_empty_orbital": {"eV": 4.8, "percent_on_the_guest": 19}}, "-2": {"nearest_atoms_Å": {"N": [1.81, 1.85], "Al": [2.59, 2.68]}, "guest_off_its_site_Å": 0.51, "largest_move_of_a_host_atom_Å": 1.28, "the_cell's_moment_μB": 0, "highest_filled_orbital": {"eV": 2.36, "percent_on_the_guest": 50}, "lowest_empty_orbital": {"eV": 5.0, "percent_on_the_guest": 22}}, "-4": {"is_settled": false, "nearest_atoms_Å": {"N": [1.86], "Al": [2.43, 2.46, 2.5]}, "guest_off_its_site_Å": 0.68, "largest_move_of_a_host_atom_Å": 1.44, "the_cell's_moment_μB": 0, "highest_filled_orbital": {"eV": 2.46, "percent_on_the_guest": 46}, "lowest_empty_orbital": {"eV": 5.23, "percent_on_the_guest": 2}}}}, "HSE06": {"moments_and_shares": "Hirshfeld's and Voronoi's, in our DFT code", "nearest_atoms_of_the_replaced_atom_Å": {"N": [1.63, 1.68, 1.71, 1.71]}, "by_charge": {"+2": {"is_settled": false, "nearest_atoms_Å": {"N": [1.69, 1.69, 1.7, 1.7]}, "guest_off_its_site_Å": 0.04, "largest_move_of_a_host_atom_Å": 0.09, "the_cell's_moment_μB": 0, "highest_filled_orbital": {"eV": -0.26, "percent_on_the_guest": 0}, "lowest_empty_orbital": {"eV": 5.23, "percent_on_the_guest": 7}}, "0": {"is_settled": false, "nearest_atoms_Å": {"N": [1.75, 1.77, 1.78, 2.99]}, "guest_off_its_site_Å": 0.05, "largest_move_of_a_host_atom_Å": 1.33, "the_cell's_moment_μB": 0, "highest_filled_orbital": {"eV": 1.19, "percent_on_the_guest": 30}, "lowest_empty_orbital": {"eV": 5.52, "percent_on_the_guest": 12}}, "-2": {"is_settled": false, "nearest_atoms_Å": {"N": [1.81, 1.84], "Al": [2.59, 2.69]}, "guest_off_its_site_Å": 0.5, "largest_move_of_a_host_atom_Å": 1.28, "the_cell's_moment_μB": 0, "highest_filled_orbital": {"eV": 2.48, "percent_on_the_guest": 46}, "lowest_empty_orbital": {"eV": 5.75}}, "-4": {"is_settled": false, "nearest_atoms_Å": {"N": [1.86], "Al": [2.43, 2.47, 2.51]}, "guest_off_its_site_Å": 0.68, "largest_move_of_a_host_atom_Å": 1.45, "the_cell's_moment_μB": 0, "highest_filled_orbital": {"eV": 2.57, "percent_on_the_guest": 44}, "lowest_empty_orbital": {"eV": 5.9, "percent_on_the_guest": 2}}}}, "DD-RSH-CAM": {"moments_and_shares": "Hirshfeld's and Voronoi's, in our DFT code", "nearest_atoms_of_the_replaced_atom_Å": {"N": [1.63, 1.68, 1.71, 1.71]}, "by_charge": {"+2": {"is_settled": false, "nearest_atoms_Å": {"N": [1.68, 1.68, 1.69, 1.69]}, "guest_off_its_site_Å": 0.04, "largest_move_of_a_host_atom_Å": 0.09, "the_cell's_moment_μB": 0, "highest_filled_orbital": {"eV": -0.27, "percent_on_the_guest": 0}, "lowest_empty_orbital": {"eV": 6.15, "percent_on_the_guest": 6}}, "0": {"is_settled": false, "nearest_atoms_Å": {"N": [1.75, 1.77, 1.77, 3.0]}, "guest_off_its_site_Å": 0.06, "largest_move_of_a_host_atom_Å": 1.32, "the_cell's_moment_μB": 0, "highest_filled_orbital": {"eV": 1.36, "percent_on_the_guest": 31}, "lowest_empty_orbital": {"eV": 6.45, "percent_on_the_guest": 10}}, "-2": {"is_settled": false, "nearest_atoms_Å": {"N": [1.81, 1.83], "Al": [2.61, 2.69]}, "guest_off_its_site_Å": 0.5, "largest_move_of_a_host_atom_Å": 1.27, "the_cell's_moment_μB": 0, "highest_filled_orbital": {"eV": 2.69, "percent_on_the_guest": 47}, "lowest_empty_orbital": {"eV": 6.68, "percent_on_the_guest": 11}}, "-4": {"is_settled": false, "nearest_atoms_Å": {"N": [1.85], "Al": [2.44, 2.46, 2.52]}, "guest_off_its_site_Å": 0.68, "largest_move_of_a_host_atom_Å": 1.44, "the_cell's_moment_μB": 0, "highest_filled_orbital": {"eV": 2.78, "percent_on_the_guest": 44}, "lowest_empty_orbital": {"eV": 6.82, "percent_on_the_guest": 2}}}}}, "structure": {"host": {"relaxed_in": "r²SCAN", "relaxed_by": "our DFT code", "cell": {"a": 9.766, "b": 6.092, "c": 7.183, "beta": 132.7}, "sites": [["Al", "2a", 0, 0, 0], ["Al", "2a", 0.0951, 0, 0.6771], ["Al", "2a", 0.5158, 0, 0.004], ["Al", "4b", 0.2637, 0.2519, 0.5113], ["Al", "4b", 0.3422, 0.2447, 0.1726], ["B", "2a", 0.5887, 0, 0.6741], ["N", "2a", 0.3234, 0, 0.0039], ["N", "2a", 0.4203, 0, 0.671], ["N", "2a", 0.7938, 0, 0.9766], ["N", "2a", 0.9055, 0, 0.6749], ["N", "4b", 0.0727, 0.2707, 0.5221], ["N", "4b", 0.1504, 0.2458, 0.1743]], "starting_structure": "an ordered model of a disordered alloy, made by putting other elements into a structure from the Materials Project or the Crystallography Open Database and relaxing it with the learned potential PET-OMat"}, "defect_in_r²SCAN": {"supercell_vectors_Å": [[9.766, 0.0, 0.005], [4.883, -9.137, 0.003], [-0.018, 0.0, -10.558]], "the_16_nearest_atoms_from_the_guest_by_charge_Å": {"+2": [["N", -1.68, 0.0, -0.01], ["N", 0.51, 0.0, 1.61], ["N", 0.56, -1.39, -0.79], ["N", 0.55, 1.39, -0.79], ["Al", -2.41, 0.0, 1.8], ["Al", 2.46, 0.0, 1.76], ["N", 3.03, 0.0, 0.02], ["Al", -2.47, 1.58, -0.89], ["Al", -2.47, -1.58, -0.88], ["Al", 2.54, 1.53, -0.86], ["Al", 2.54, -1.53, -0.86], ["Al", -0.01, 1.51, -2.71], ["Al", -0.01, -1.51, -2.71], ["Al", -0.01, 3.11, 0.04], ["Al", -0.01, -3.11, 0.04], ["Al", 0.0, 1.6, 2.69]], "0": [["N", -1.75, 0.06, 0.05], ["N", 0.51, 0.04, 1.7], ["N", 0.56, 1.49, -0.77], ["Al", -2.38, -1.58, -0.85], ["N", 2.99, -0.13, -0.02], ["Al", 2.45, -0.05, 1.74], ["Al", -2.41, -0.01, 1.82], ["Al", 2.52, 1.46, -0.86], ["Al", 0.03, 1.46, -2.66], ["N", 0.99, -2.52, -1.39], ["Al", -2.48, 1.57, -0.86], ["Al", 0.04, -1.61, 2.64], ["Al", 0.01, 3.12, 0.06], ["Al", 0.01, 1.58, 2.73], ["Al", 0.09, -1.68, -2.73], ["Al", 2.57, -1.72, -0.95]], "-2": [["N", -1.76, 0.08, 0.43], ["N", 0.7, 1.65, -0.44], ["Al", 0.15, -1.49, -2.11], ["Al", 0.11, 1.49, -2.23], ["Al", -2.34, -1.53, -0.41], ["N", 1.13, -2.45, -0.85], ["Al", -2.4, 1.62, -0.41], ["Al", 2.61, 1.51, -0.37], ["N", 0.84, 0.03, 2.95], ["N", 3.08, -0.05, 0.53], ["Al", -2.22, 0.03, 2.25], ["N", -1.77, -1.5, -2.17], ["Al", 0.11, 3.14, 0.52], ["Al", 2.7, -1.64, -0.42], ["N", -1.78, 1.53, -2.17], ["N", 0.8, 0.0, -3.11]], "-4, not settled": [["N", -1.74, -0.57, 0.35], ["Al", 0.22, 0.99, -2.21], ["Al", -2.16, 1.05, -0.52], ["Al", 0.23, 2.47, 0.31], ["N", 1.36, 2.01, -1.08], ["N", 0.96, -0.56, 2.8], ["N", 1.09, -2.74, -0.85], ["Al", -2.16, -0.54, 2.13], ["N", -1.72, 1.01, -2.35], ["Al", 0.27, -2.05, -2.3], ["Al", 2.84, 1.07, -0.56], ["N", -1.63, 2.6, 0.36], ["Al", -2.24, -2.13, -0.51], ["Al", 0.26, 1.05, 3.05], ["N", 3.22, -0.52, 0.39], ["N", 0.91, -0.51, -3.2]]}}}, "notes": {"on all the methods": ["Charges from +2 to −4 were calculated, in a supercell of 96 atoms whose images lie 9.8 Å apart. There, at one mean-value k-point, away from Γ, VASP relaxed 116 defect structures with PBEsol, and then, with r²SCAN, the best at each charge that the defect held. A relaxation stops, often at its first step in the second functional, once it is predicted to gain under 4 meV more in the first or 8 meV in the second (16 after its first step), and that gain is counted. One that runs out of steps may have up to 50 meV left. The size correction (after Kumagai and Oba) uses a static permittivity of 8.9 to 9.6 by axis. Of the structures in PBEsol, 64 began from random distortions, at charges of +2, 0, −1, −2, −3 and −4. Where PBEsol left other forms near the best there, the lowest few were relaxed in r²SCAN too. Last, four in PBEsol began from the best structure of a nearby charge. That stage, with its finds carried to nearby charges, lowered the first supercell's own state by 0.07 eV at −1, 0.20 eV at −2, 0.08 eV at −3 and 0.99 eV at −4.", "Only the nearest neighbours are listed, so longer bonds may be left out.", "Every value leaves out spin–orbit coupling, which in r²SCAN hardly changes the host's gap.", "The host was relaxed with its symmetry kept. On a coarser k-mesh that both codes took, VASP's gap with the supercell's PAW files differs from our DFT code's in HSE06 by −0.005 eV (−0.1%), and in DD-RSH-CAM by −0.019 eV (−0.3%).", "DD-RSH-CAM's share of exact exchange comes from the electronic permittivity in r²SCAN, and wasn't made self-consistent. Fitted to the screening in the random-phase approximation on r²SCAN's bands, its inverse range is 1.45 Å⁻¹.", "The search can still miss a lower structure. In 91 settled defects of a random sample, twelve further random starting structures at each charge that they held lowered the least energy at some Fermi level by over 0.1 eV in 11, in r²SCAN's first supercell. The median of those falls was 0.4 eV (17% of the gap), and the largest 1.9 eV. Counting unstable charges too, 27 of 424 states fell by over 0.1 eV. This record's values include no such further random structures.", "At a charge of −1, −2 and −3, the stage with random starts replaced the search's earlier state, for a gain of under 0.5 eV. That earlier state didn't go on to any larger supercell or hybrid, where it could be the lower. ", "To scale any error here, 0.1 eV is 2% of this crystal's gap in HSE06. The tests and other runs of ours that the methods' notes cite mostly used earlier builds of the programs."], "on r²SCAN": ["Aligned by the mean electrostatic potential, HSE06's valence-band top lies 0.65 eV below r²SCAN's, and its conduction-band bottom 0.08 eV above r²SCAN's, whose gap is 4.35 eV with the supercell's settings. Unless it is said below, a deep level stays put while those edges move, so its depth changes by that edge's shift.", "With r²SCAN, VASP also relaxed the states that are stable or nearly so in a larger supercell, of 240 atoms whose images lie 14.4 Å apart, and corrected them likewise. That changed their energies by −0.07 eV at +2, 0.00 eV at +1, −0.02 eV at +1 with the electron trapped, +0.06 eV at 0, −0.04 eV at −1, −0.12 eV at −2, −0.32 eV at −3 and −0.48 eV at −4. The results include those changes, while the structures and the relaxation that follows a capture are the first cell's. Any other charge takes the change of the nearest one that was repeated without a trapped carrier. Counting from the valence-band top, the first cell alone gave (+2/0) at 3.38 eV; (0/−2) at 4.22 eV; (−2/−4) at 4.90 eV. Not all of that is settled. A still larger cell might move (−2/−4) by up to as much again, either way.", "The level (+2/0) takes more than one electron at once, but there the charge +1 lies 0.07 eV higher with its electron self-trapped (and its self-interaction taken out), so near that a negative U isn't shown. The level (0/−2) takes more than one electron at once (negative U), and there the charge −1 lies 0.18 eV higher.", "At a charge of +2, it has 4 N at 1.69 Å, where B had 4 N at 1.63 to 1.71 Å. At a charge of 0, it has 3 N at 1.75 to 1.77 Å, where B had 4 N at 1.63 to 1.71 Å (of which 1 N is now 3.04 Å away), and one N atom has moved 1.3 Å away from the defect's site. At a charge of −2, it has 2 N at 1.81 to 1.85 Å, where B had 4 N at 1.63 to 1.71 Å (of which 2 N are now 2.83 to 3.06 Å away), and lies 0.5 Å off the site, and one N atom has moved 1.3 Å away from the defect's site. At a charge of −4, it has 1 N at 1.86 Å, where B had 4 N at 1.63 to 1.71 Å (of which 3 N are now 2.66 to 3.07 Å away), and lies 0.7 Å off the site, and one N atom has moved 1.4 Å away from the defect's site.", "These energies put the crystal 135 meV per atom above its competing phases of other formulas, so it is taken as level with them, which narrows the chemical potentials' range or fixes them.", "The following capture's numbers are only for information, and aren't settled, since one of its two states is never stable. At a charge of +1 the defect can capture a hole from the valence-band top, which frees 3.52 eV. The atoms then move, by 2.7 amu^½ Å in mass-weighted distance, and give 2.46 eV to phonons, so the emission peaks at 1.06 eV. Of that relaxation, 0.22 eV is the correction for the cell's size, mostly for the ions' polarisation beyond it. The motion and its forces are only those within the cell. By the forces that set off that motion, the phonons' mean energy is 50 meV, and so the Huang–Rhys factor is 49. That makes the band 0.83 eV wide at half its height in the cold, and 0.96 eV at 300 K. The two states' parabolas cross 0.11 eV up, which is the classical barrier to capture without light. Any error in HSE06's gap passes into these energies. This capture is at the level (+2/+1), 3.52 eV above the valence-band top and 1.57 eV below the conduction-band bottom. That isn't among the levels above, since the state at a charge of +1 misses being stable by 0.07 eV where it comes nearest. In that state the electron traps itself. 35% of its orbital is on one P, with 51% in all on four N nearby. The P's 4 bonds to N, of 1.69 Å, lengthen by between 0.03 and 0.70 Å. The P moves 0.19 Å relative to those neighbours.", "At a charge of −4, but for the move of the conduction-band bottom to HSE06's, electrons are bound hardly more deeply than in the perfect crystal, if at all, and may lie on the host. So that charge isn't counted. Whether a charge more negative than −2 is stable isn't known, since that turns on an energy that this method can't give.", "These numbers aren't settled, and are only for information. With the Fermi level at the valence-band top, the formation energy came out at 14.04 eV at a charge of −3 and 18.52 eV at −4. Counted from the valence-band top, the runs put the level (−2/−4) at 4.72 eV.", "With the Fermi level at the valence-band top, the formation energy is −2.54 eV at a charge of +1. By these runs that charge is never stable.", "N₂ is taken as no richer than at 1000 K and 1 bar, and all else is at 0 K. With the Fermi level less than 3.03 eV above the valence-band top, or less than 0.55 eV below the conduction-band bottom, its energy is below zero, so it would form until it had pushed the Fermi level back. No growth is in equilibrium with so unstable a crystal. ", "HSE06 often makes so wide a gap too narrow, by a few tenths of an eV or, in the widest, by over 2 eV, so levels may lie further from one edge or both than is given, and one just inside the true gap may be missed. The edges' error also passes into the formation energies of charged states, and of those with a shallow or localised carrier.", "The chemical potentials rest on energies at 0 K in r²SCAN, by our DFT code, of the elements, the host and any competing phases, each relaxed within its symmetry and searched for lower magnetic states in small cells. Those phases were picked from lists of known and predicted crystals by earlier calculations and learned potentials' estimates, so one may have been missed. Unmeasured cells that seem to be only the host with a little of the guest weren't counted."], "on HSE06": ["Our DFT code then relaxed the perfect cell and eight of the defect's structures in HSE06, on the same lattice. The perfect cell's atoms moved by up to 0.01 Å, which gained 0.01 eV, and the defect's structures were given the same moves beforehand. The valence-band top and the gap of 5.04 eV are HSE06's by our DFT code for the crystal's own cell, whose atoms were relaxed likewise, but on a k-mesh and with its symmetry kept. That narrowed the gap by 0.04 eV.", "The study in r²SCAN has these doubts. At a charge of −4, but for the move of the conduction-band bottom to HSE06's, electrons are bound hardly more deeply than in the perfect crystal, if at all, and may lie on the host. So that charge isn't counted. Whether a charge more negative than −2 is stable isn't known, since that turns on an energy that this method can't give. The hybrid started only from its structures, so a level beside a charge of −4 isn't settled here either.", "At each structure's end our DFT code searched for a lower electronic state, with the net spin free. The atoms were held in that search, so it can miss a state that is lower only once they have moved. For the states that count it found none more than 0.03 eV lower.", "With r²SCAN, VASP also relaxed the states that are stable or nearly so in a larger supercell, of 240 atoms whose images lie 14.4 Å apart, and corrected them likewise. That changed their energies by −0.07 eV at +2, −0.02 eV at +1, +0.06 eV at 0, −0.04 eV at −1, −0.12 eV at −2, −0.32 eV at −3 and −0.48 eV at −4. HSE06 wasn't run in that cell, and its energies at those charges are given the same changes. A still larger cell might move a level by up to as much again, either way. Any other charge takes the change of the nearest one that was repeated without a trapped carrier. Where its own electron is spread and not trapped, that state takes the change of the one without it.", "As the Fermi level rises through the gap, the defect's charge seems to go from +2 to 0, then −2, then −4. (+2/0) lies 3.33 eV above the valence-band top and 1.72 eV below the conduction-band bottom. It takes more than one electron at once (negative U), and there the charge +1 lies 0.73 eV higher. (0/−2) lies 4.01 eV above the valence-band top and 1.04 eV below the conduction-band bottom. It takes more than one electron at once (negative U), and there the charge −1 lies 0.29 eV higher. (−2/−4) isn't settled, and came out 4.59 eV above the valence-band top and 0.46 eV below the conduction-band bottom. It takes more than one electron at once (negative U), and there the charge −3 lies 0.35 eV higher.", "Counting from the valence-band top, the study from r²SCAN's energies, in HSE06's gap of 5.08 eV on r²SCAN's structure, has (+2/0) at 3.44 eV; (0/−2) at 4.13 eV; (−2/−4) at 4.72 eV. Not all of that study's levels are settled.", "At a charge of +2, it has 4 N at 1.69 Å, where B had 4 N at 1.63 to 1.71 Å. At a charge of 0, it has 3 N at 1.77 Å, where B had 4 N at 1.63 to 1.71 Å (of which 1 N is now 3.06 Å away), and one N atom has moved 1.3 Å away from the defect's site. At a charge of −2, it has 2 N at 1.81 to 1.84 Å, where B had 4 N at 1.63 to 1.71 Å (of which 2 N are now 2.83 to 3.05 Å away), and lies 0.5 Å off the site, and one N atom has moved 1.3 Å away from the defect's site. At a charge of −4, it has 1 N at 1.86 Å, where B had 4 N at 1.63 to 1.71 Å (of which 3 N are now 2.67 to 3.07 Å away), and lies 0.7 Å off the site, and one N atom has moved 1.4 Å away from the defect's site.", "The defect's own relaxation in HSE06 gained 0.01 eV at +2, 0.02 eV at +1, 0.01 eV at 0, 0.01 eV at −1, 0.01 eV at −2, 0.01 eV at −3 and 0.01 eV at −4.", "The following capture's numbers are only for information, and aren't settled, since one of its two states isn't counted as stable. At a charge of −2 the defect can capture a hole from the valence-band top, which frees 3.71 eV. The atoms then move, by 2.0 amu^½ Å in mass-weighted distance, and give 0.95 eV to phonons, so the emission peaks at 2.76 eV. Of that relaxation, 0.19 eV is the correction for the cell's size, mostly for the ions' polarisation beyond it. The motion and its forces are only those within the cell. By the forces that set off that motion, the phonons' mean energy is 66 meV, and so the Huang–Rhys factor is 14. That makes the band 0.59 eV wide at half its height in the cold, and 0.64 eV at 300 K. The two states' parabolas cross 2.0 eV up, which is the classical barrier to capture without light. Any error in HSE06's gap passes into these energies. This capture is at the level (−1/−2), 3.71 eV above the valence-band top and 1.33 eV below the conduction-band bottom. That isn't among the levels above, since the state at a charge of −1 misses being stable by 0.29 eV where it comes nearest. In that state, with one unpaired electron and 45% of the atoms' spin on one P, it has 2 N at 1.76 Å, where B had 4 N at 1.63 to 1.71 Å (of which 2 N are now 2.56 to 2.89 Å away), and lies 0.4 Å off the site, and one N atom has moved 1.3 Å away from the defect's site.", "HSE06 often makes so wide a gap too narrow, by a few tenths of an eV or, in the widest, by over 2 eV, so levels may lie further from one edge or both than is given, and one just inside the true gap may be missed."], "on DD-RSH-CAM": ["Our DFT code then relaxed the perfect cell and eight of the defect's structures in DD-RSH-CAM, on the same lattice. The perfect cell's atoms hardly moved. The valence-band top and the gap of 5.89 eV are DD-RSH-CAM's by our DFT code for the crystal's own cell, whose atoms were relaxed likewise, but on a k-mesh and with its symmetry kept. That hardly changed the gap. DD-RSH-CAM's share of exact exchange falls from 100% at short range to 23% at long range, which is the inverse of the crystal's electronic permittivity, and is half way between at 0.3 Å.", "The study in r²SCAN has these doubts. At a charge of −4, but for the move of the conduction-band bottom to HSE06's, electrons are bound hardly more deeply than in the perfect crystal, if at all, and may lie on the host. So that charge isn't counted. Whether a charge more negative than −2 is stable isn't known, since that turns on an energy that this method can't give. The hybrid started only from its structures, so a level beside a charge of −4 isn't settled here either.", "At each structure's end our DFT code searched for a lower electronic state, with the net spin free. The atoms were held in that search, so it can miss a state that is lower only once they have moved. For the states that count it found none more than 0.03 eV lower.", "With r²SCAN, VASP also relaxed the states that are stable or nearly so in a larger supercell, of 240 atoms whose images lie 14.4 Å apart, and corrected them likewise. That changed their energies by −0.07 eV at +2, −0.02 eV at +1, +0.06 eV at 0, −0.04 eV at −1, −0.12 eV at −2, −0.32 eV at −3 and −0.48 eV at −4. DD-RSH-CAM wasn't run in that cell, and its energies at those charges are given the same changes. A still larger cell might move a level by up to as much again, either way. Any other charge takes the change of the nearest one that was repeated without a trapped carrier. Where its own electron is spread and not trapped, that state takes the change of the one without it.", "As the Fermi level rises through the gap, the defect's charge seems to go from +2 to 0, then −2, then −4. (+2/0) lies 3.94 eV above the valence-band top and 1.96 eV below the conduction-band bottom. It takes more than one electron at once (negative U), and there the charge +1 lies 0.70 eV higher. (0/−2) lies 4.59 eV above the valence-band top and 1.31 eV below the conduction-band bottom. It takes more than one electron at once (negative U), and there the charge −1 lies 0.29 eV higher. (−2/−4) isn't settled, and came out 5.17 eV above the valence-band top and 0.72 eV below the conduction-band bottom. It takes more than one electron at once (negative U), and there the charge −3 lies 0.33 eV higher.", "Counting from the valence-band top, the study from r²SCAN's energies, in HSE06's gap of 5.1 eV, has (+2/0) at 3.44 eV; (0/−2) at 4.13 eV; (−2/−4) at 4.72 eV. That puts (+2/0) 1.64 eV, (0/−2) 0.96 eV and (−2/−4) 0.37 eV below HSE06's conduction-band bottom. Not all of that study's levels are settled.", "At a charge of +2, it has 4 N at 1.69 Å, where B had 4 N at 1.63 to 1.71 Å. At a charge of 0, it has 3 N at 1.76 Å, where B had 4 N at 1.63 to 1.71 Å (of which 1 N is now 3.07 Å away), and one N atom has moved 1.3 Å away from the defect's site. At a charge of −2, it has 2 N at 1.81 to 1.83 Å, where B had 4 N at 1.63 to 1.71 Å (of which 2 N are now 2.84 to 3.06 Å away), and lies 0.5 Å off the site, and one N atom has moved 1.3 Å away from the defect's site. At a charge of −4, it has 1 N at 1.85 Å, where B had 4 N at 1.63 to 1.71 Å (of which 3 N are now 2.67 to 3.07 Å away), and lies 0.7 Å off the site, and one N atom has moved 1.4 Å away from the defect's site.", "The defect's own relaxation in DD-RSH-CAM gained 0.01 eV at +2, 0.02 eV at +1, 0.01 eV at 0, 0.02 eV at −1, 0.02 eV at −2, 0.02 eV at −3 and 0.02 eV at −4.", "The following capture's numbers are only for information, and aren't settled, since one of its two states isn't counted as stable. At a charge of −2 the defect can capture a hole from the valence-band top, which frees 4.30 eV. The atoms then move, by 2.0 amu^½ Å in mass-weighted distance, and give 0.94 eV to phonons, so the emission peaks at 3.35 eV. Of that relaxation, 0.20 eV is the correction for the cell's size, mostly for the ions' polarisation beyond it. The motion and its forces are only those within the cell. By the forces that set off that motion, the phonons' mean energy is 68 meV, and so the Huang–Rhys factor is 14. That makes the band 0.60 eV wide at half its height in the cold, and 0.64 eV at 300 K. The two states' parabolas cross 3.0 eV up, which is the classical barrier to capture without light. Any error in DD-RSH-CAM's gap passes into these energies. This capture is at the level (−1/−2), 4.30 eV above the valence-band top and 1.60 eV below the conduction-band bottom. That isn't among the levels above, since the state at a charge of −1 misses being stable by 0.29 eV where it comes nearest. In that state, with one unpaired electron and 46% of the atoms' spin on one P, it has 2 N at 1.75 Å, where B had 4 N at 1.63 to 1.71 Å (of which 2 N are now 2.59 to 2.90 Å away), and lies 0.4 Å off the site, and one N atom has moved 1.3 Å away from the defect's site."]}, "run_times": ["HSE06 single point, with a search for lower states, in our DFT code, 2 runs (96 atoms): 156 to 370 s each on 8 vCPUs (AMD EPYC, Intel Xeon).", "HSE06 relaxation, with a search for lower states, in our DFT code, 10 runs (96 atoms): 151 to 1,133 s each on 8 vCPUs (AMD EPYC, Intel Xeon).", "HSE06 band edges of the host in our DFT code (16 atoms): 18 s on 16 vCPUs (AMD EPYC).", "HSE06 relaxation of the host's own cell in our DFT code (16 atoms): 50 s on 8 vCPUs (AMD EPYC).", "HSE06 band edges of the host in our DFT code (16 atoms): 128 s on 8 vCPUs (Intel Xeon).", "DD-RSH-CAM single point, with a search for lower states, in our DFT code, 2 runs (96 atoms): 243 to 1,052 s each on 8 vCPUs (AMD EPYC, Intel Xeon).", "DD-RSH-CAM relaxation, with a search for lower states, in our DFT code, 10 runs (96 atoms): 151 to 2,297 s each on 8 vCPUs (AMD EPYC, Intel Xeon).", "DD-RSH-CAM band edges of the host in our DFT code (16 atoms): 27 s on 16 vCPUs (AMD EPYC).", "DD-RSH-CAM relaxation of the host's own cell in our DFT code (16 atoms): 93 s on 8 vCPUs (AMD EPYC).", "DD-RSH-CAM band edges of the host in our DFT code (16 atoms): 83 s on 8 vCPUs (AMD EPYC).", "HSE06 single point of a reference in our DFT code, 2 runs (4 to 12 atoms): 19 to 54 s each on 8 vCPUs (AMD EPYC, Intel Xeon).", "r²SCAN single point, with a search for lower states, in our DFT code, 5 runs (96 atoms): 30 to 111 s each on 8 vCPUs (AMD EPYC, Intel Xeon).", "r²SCAN single point of a reference in our DFT code, 2 runs (4 to 12 atoms): 3 to 4 s each on 8 vCPUs (AMD EPYC).", "G₀W₀ of the host in our DFT code (16 atoms): 20 s on 16 vCPUs (AMD EPYC).", "G₀W₀ of a doped supercell in our DFT code, 3 runs (96 atoms): 59 to 254 s each on 16 vCPUs (AMD EPYC)."]}